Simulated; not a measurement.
{"material": "amorphous Hf₄₅Al₂₆Nb₂₃Si₆ oxide", "family": "amorphous high-κ oxides", "design": {"base": "Hf", "second": "Nb", "second_percent": 23, "third": "Al", "third_percent": 26, "fourth": "Si", "fourth_percent": 6, "nitrogen": 0}, "nominal_atomic_percent": {"Al": 8.71, "Hf": 15.08, "Nb": 7.71, "O": 66.5, "Si": 2.01}, "method": "One cell of this glass, which learned potentials quenched from the melt and DFT then relaxed. One cell's values scatter about the glass's. Springs kept the hot anions from pairing. So fast a quench leaves more disorder than a real glass has, and the composition may really crystallise or unmix. VASP then calculated the cells in r²SCAN+rVV10 at one k-point, without spin. A cell counts as relaxed if no force is over 0.15 eV/Å. A learned potential proposes how the ions follow a strain or a field, and directions in which it slides are pinned. That can leave one cell's modulus a fifth too high. The moduli are Voigt's averages, an upper bound. Neighbours are counted within 1.32 times the cation's usual distance to its three nearest anions, and their means are over the cations. The mean bond length averages each kind of bond's median. The formation energy is from the elements' crystals and molecules, whose runs had their own cutoff and k-meshes, with no correction. The electrons' responses are plain r²SCAN's. The spectrum is of independent electrons on a finer mesh, with the empty bands raised by HSE06's shift. Tauc's line is fitted where α is 30,000 to 200,000 per cm, and no gap is given where it ends well below the cells' lowest transitions. The index is at 633 nm, from ε∞ in a finite field, with that spectrum's dispersion.", "check_against_measurements": {"summary": "Against measurements on dense films and bulk glasses of oxides and oxynitrides, this method's mean error, and its root-mean-square error in a change, were: density 1% low and 5% (45 cases); Young's modulus 18% low and 21% (29 cases); index 1% high and 3% (34 cases); dielectric constant κ 3% low and 37% (76 cases); Tauc gap 13% low and 23% (31 cases, and 1 with no value). Over amorphous materials of all sorts, they were 1% high and 2% for 50 bond lengths, and 1% high and 13% for 53 coordination numbers. No formation energy or thermal conductivity was compared.", "properties": {"density": {"bar": "met", "least_change_taken_as_resolved": "12%"}, "Young's modulus": {"bar": "missed, with an error in a change of 21% (23% among films), against a bar of 11% and 64% for predicting no change", "least_change_taken_as_resolved": "26%"}, "refractive index": {"bar": "missed, with an error in a change of 4.1% among films, against a bar of 3.5% and 19% for predicting no change", "least_change_taken_as_resolved": "7%"}, "dielectric constant κ": {"bar": "missed, with an error in a change of 37% (45% among films), against a bar of 15% and 90% for predicting no change", "least_change_taken_as_resolved": "57%"}, "Tauc gap": {"bar": "missed, with an error in a change of 23%, against a bar of 9% and 39% for predicting no change", "least_change_taken_as_resolved": "26%"}, "mean bond length": {"bar": "missed, with an error in a change of 2.7% among films, against a bar of 2% and 22% for predicting no change", "least_change_taken_as_resolved": "4%"}, "mean coordination number": {"bar": "missed, with an error in a change of 13% (15% among films), against a bar of 10% and 69% for predicting no change", "least_change_taken_as_resolved": "17%"}}}, "atoms_in_the_cell": {"Al": 8, "Hf": 14, "Nb": 8, "O": 64, "Si": 2}, "density_g_per_cm3": 6.153, "youngs_modulus_gpa": 124.892, "mean_coordination": 5.438, "mean_bond_length_angstrom": 1.982, "formation_energy_ev_per_atom": -3.322, "bulk_modulus_gpa": 119.34, "shear_modulus_gpa": 47.109, "failures": [], "structure_from_the_learned_potential": {"cubic_cell_side_angstrom": 10.709, "positions_angstrom": {"Al": [[8.022, 3.505, 8.294], [3.319, 6.3, 4.404], [10.192, 9.522, 1.932], [0.793, 1.666, 1.022], [7.828, 4.671, 0.628], [4.956, 3.358, 2.407], [5.876, 4.098, 6.748], [10.293, 4.207, 6.522]], "Hf": [[6.46, 6.229, 3.951], [1.518, 9.479, 4.471], [9.82, 6.463, 4.134], [8.409, 9.415, 4.687], [5.051, 0.562, 3.942], [2.487, 6.714, 9.32], [6.524, 6.286, 8.869], [4.761, 6.431, 1.17], [5.113, 9.042, 9.095], [9.783, 7.636, 7.213], [8.656, 1.723, 0.354], [1.597, 7.092, 2.194], [10.045, 1.485, 5.032], [0.723, 2.209, 8.522]], "Nb": [[6.753, 9.504, 1.671], [1.808, 3.749, 3.38], [5.516, 1.093, 7.575], [9.975, 7.083, 10.281], [8.83, 10.585, 7.684], [3.186, 10.009, 1.439], [7.775, 3.32, 3.749], [4.058, 3.61, 9.81]], "O": [[4.772, 3.044, 0.712], [6.639, 10.448, 8.216], [6.491, 8.823, 10.682], [1.275, 3.585, 6.89], [3.37, 7.961, 1.489], [8.633, 1.035, 9.153], [10.357, 1.152, 7.021], [6.537, 5.786, 0.17], [8.615, 1.694, 3.622], [6.03, 7.569, 2.395], [2.212, 7.644, 4.21], [10.139, 5.871, 6.121], [9.292, 3.416, 5.273], [0.67, 5.425, 3.281], [6.8, 2.578, 7.337], [1.92, 9.87, 6.324], [5.028, 10.41, 2.002], [2.335, 3.161, 9.297], [2.745, 5.606, 7.736], [8.364, 0.427, 5.84], [10.338, 8.245, 5.305], [8.47, 9.337, 2.542], [5.691, 4.949, 2.481], [7.857, 3.461, 10.025], [4.55, 7.198, 9.883], [1.345, 9.305, 2.137], [3.84, 9.913, 10.465], [4.881, 6.541, 5.03], [7.969, 7.414, 4.555], [9.231, 5.729, 0.573], [10.621, 2.259, 10.332], [1.067, 3.193, 1.821], [10.412, 10.412, 4.061], [6.535, 4.272, 5.041], [2.309, 0.881, 1.094], [1.152, 6.722, 0.255], [4.712, 1.903, 8.991], [3.164, 10.447, 3.713], [3.41, 5.252, 10.664], [9.852, 8.738, 0.304], [5.252, 4.603, 8.652], [4.968, 1.131, 5.797], [6.052, 2.264, 3.279], [1.026, 2.444, 4.429], [4.138, 3.636, 6.591], [8.551, 7.016, 8.894], [5.888, 7.75, 7.818], [7.346, 5.0, 7.506], [10.384, 7.707, 2.687], [6.52, 9.962, 4.041], [2.65, 8.559, 8.56], [0.409, 6.902, 8.637], [9.739, 3.565, 8.032], [8.219, 8.873, 6.741], [4.119, 10.314, 7.736], [8.067, 3.308, 1.744], [1.762, 0.511, 8.589], [7.314, 0.45, 0.982], [2.453, 4.972, 5.157], [3.181, 5.725, 2.686], [10.178, 9.427, 8.164], [8.359, 5.184, 3.431], [3.509, 2.965, 3.279], [10.137, 0.597, 1.414]], "Si": [[2.493, 10.017, 7.83], [2.723, 4.397, 6.662]]}}, "structure_relaxed_by_dft": {"cubic_cell_side_angstrom": 10.699, "positions_angstrom": {"Al": [[8.017, 3.518, 8.284], [3.327, 6.288, 4.402], [10.169, 9.511, 1.928], [0.782, 1.671, 1.021], [7.826, 4.67, 0.634], [4.961, 3.357, 2.401], [5.87, 4.104, 6.758], [10.29, 4.198, 6.52]], "Hf": [[6.469, 6.235, 3.95], [1.482, 9.445, 4.47], [9.814, 6.457, 4.138], [8.368, 9.434, 4.668], [5.009, 0.577, 3.914], [2.489, 6.702, 9.315], [6.527, 6.298, 8.869], [4.757, 6.421, 1.166], [5.092, 9.039, 9.067], [9.788, 7.631, 7.196], [8.643, 1.731, 0.359], [1.588, 7.077, 2.198], [10.03, 1.489, 5.028], [0.723, 2.209, 8.523]], "Nb": [[6.734, 9.491, 1.66], [1.823, 3.746, 3.367], [5.513, 1.098, 7.558], [9.975, 7.075, 10.274], [8.836, 10.576, 7.676], [3.163, 9.989, 1.447], [7.766, 3.317, 3.753], [4.064, 3.607, 9.794]], "O": [[4.787, 3.054, 0.708], [6.627, 10.438, 8.201], [6.488, 8.811, 10.65], [1.276, 3.565, 6.882], [3.37, 7.942, 1.515], [8.624, 1.023, 9.155], [10.349, 1.15, 7.014], [6.533, 5.783, 0.178], [8.604, 1.684, 3.614], [6.026, 7.563, 2.398], [2.222, 7.627, 4.201], [10.122, 5.859, 6.12], [9.279, 3.412, 5.277], [0.668, 5.419, 3.286], [6.801, 2.586, 7.339], [1.91, 9.867, 6.314], [5.016, 10.401, 1.986], [2.333, 3.158, 9.291], [2.749, 5.582, 7.734], [8.343, 0.443, 5.842], [10.367, 8.226, 5.293], [8.452, 9.314, 2.533], [5.688, 4.947, 2.489], [7.851, 3.468, 10.015], [4.547, 7.194, 9.881], [1.332, 9.28, 2.137], [3.811, 9.876, 10.461], [4.887, 6.527, 5.034], [7.976, 7.419, 4.56], [9.228, 5.727, 0.583], [10.602, 2.271, 10.328], [1.074, 3.203, 1.806], [10.376, 10.402, 4.062], [6.529, 4.26, 5.044], [2.291, 0.875, 1.1], [1.161, 6.73, 0.251], [4.714, 1.916, 8.981], [3.142, 10.421, 3.701], [3.402, 5.249, 10.655], [9.851, 8.737, 0.297], [5.26, 4.617, 8.637], [4.99, 1.13, 5.774], [6.052, 2.263, 3.271], [1.023, 2.456, 4.423], [4.136, 3.606, 6.606], [8.558, 7.015, 8.884], [5.858, 7.739, 7.791], [7.351, 5.017, 7.498], [10.371, 7.705, 2.688], [6.504, 9.979, 4.021], [2.675, 8.542, 8.53], [0.418, 6.895, 8.623], [9.734, 3.561, 8.031], [8.229, 8.869, 6.723], [4.1, 10.341, 7.735], [8.062, 3.307, 1.747], [1.737, 0.495, 8.607], [7.309, 0.447, 0.987], [2.464, 4.953, 5.149], [3.173, 5.692, 2.689], [10.191, 9.417, 8.156], [8.344, 5.189, 3.427], [3.516, 2.918, 3.258], [10.12, 0.6, 1.424]], "Si": [[2.478, 10.009, 7.823], [2.722, 4.375, 6.657]]}}, "run_times": ["melt and quench on the learned potential PET-MAD-S 1.6 (with VASP's single points, to correct its pressure), 6 runs (96 to 99 atoms): 6,571 to 7,420 s each on 4 vCPUs (AMD EPYC).", "r²SCAN+rVV10 relaxation in VASP, 6 runs (96 to 99 atoms): 323 to 1,221 s each on 16 vCPUs (AMD EPYC, Intel Xeon).", "r²SCAN response to a field in VASP, 4 runs (98 to 99 atoms): 1,898 to 2,838 s each on 16 vCPUs (AMD EPYC).", "r²SCAN+rVV10 force constants in VASP, 4 runs (98 to 99 atoms): 460 to 1,072 s each on 16 vCPUs (AMD EPYC, Intel Xeon).", "r²SCAN+rVV10 elastic constants in VASP, 6 runs (96 to 99 atoms): 1,086 to 1,754 s each on 16 vCPUs (AMD EPYC).", "HSE06 levels in VASP, 4 runs (98 to 99 atoms): 135 to 292 s each on 16 vCPUs (AMD EPYC, Intel Xeon).", "r²SCAN optical spectrum in VASP, 4 runs (98 to 99 atoms): 591 to 776 s each on 16 vCPUs (AMD EPYC)."]}